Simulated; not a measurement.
{"formula": "La2VN3", "space_group": "C2/c", "property": "band gap", "method": {"name": "HSE06, without phonons or spin–orbit coupling", "program": "dft", "known_error": "In our tests HSE06 closed several narrow gaps, of up to 0.3 eV, and an optical one of 0.75 eV. A zero can also be false where the real crystal has a lower symmetry."}, "notes": ["The calculation keeps the crystal's symmetry, so it could miss a gap that needs orbitals or charges to order, or atoms to pair."], "caution": "The crystal's structure or ground state is in some doubt; see the notes after the results.", "values": {"band_gap_eV": 0.0}, "structure": {"cell": {"a": 5.434, "b": 11.089, "c": 12.153, "beta": 93.9}, "sites": [["La", "8f", 0.2247, 0.1992, 0.3504], ["La", "8f", 0.2363, 0.1101, 0.9257], ["V", "8f", 0.2116, 0.4997, 0.3266], ["N", "4e", 0, 0.3743, 0.25], ["N", "4e", 0, 0.9979, 0.25], ["N", "8f", 0.1991, 0.3361, 0.8702], ["N", "8f", 0.2422, 0.09, 0.5462]], "relaxed_in": "r²SCAN", "starting_structure": "a guess, made by putting other elements into another crystal's structure, and relaxing or resizing it with learned potentials"}, "ground_state": {"method": "r²SCAN", "program": "dft", "energy_above_hull_meV_per_atom": 0, "band_gap_eV": 0.0, "magnetic_order": "none"}, "notes_on_the_results": {"notes": ["The remaining notes are on the crystal's structure and ground state.", "Learned potentials relaxed some other structures of this formula and put them higher, and DFT didn't calculate them, so one may still be lower."]}, "run_times": {"this_property": ["HSE06 single point with band energies (24 atoms, 48 k-points, bands at 13 k-points): 77 s on 16 vCPUs (AMD EPYC).", "HSE06 single point (24 atoms, 48 k-points): 58 s on 16 vCPUs (AMD EPYC).", "Together these used 36 vCPU-minutes."]}}